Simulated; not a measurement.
{"formula": "Na2UF8", "space_group": "I4/mmm", "property": "Seebeck coefficient against doping and temperature", "of": {"carriers": "holes"}, "method": {"name": "Boltzmann equation at a constant relaxation time, on r²SCAN's bands with spin–orbit coupling", "program": "The DFT code and BoltzTraP2 26.3.1", "known_error": "In our only tests with gaps over 1 eV in r²SCAN, on three oxides and TiCoSb, whose gaps reach 2.2 eV, it fell short of all 14 measured coefficients, typically by a third."}, "notes": ["BoltzTraP2 interpolated the bands from 33 k-points that symmetry leaves distinct, and misses further points near the edges by about 1 meV.", "Each mass is that of one parabolic band with as many holes and the same conductivity or Seebeck coefficient.", "The values without an axis are for grains of all orientations side by side.", "While one sign of carrier conducts, the coefficient depends on how the relaxation time changes with energy, and not on its length. The second set of values has scattering in proportion to the density of states, which in doped crystals missed measurements by more, nearly always falling short, and sometimes had the wrong sign.", "Doping only moves the Fermi level in the static crystal's bands, which is crude at 10²¹ per cm³. Phonon drag and polarons are left out, and whether the crystal can be so doped or so heated isn't calculated.", "The remaining notes are on the crystal's structure and ground state.", "In our tests against measurement, r²SCAN bound uranium's fluorides and chlorides too strongly, by 0.06 to 0.24 eV per atom, and most at its highest valences.", "Where empty 5f levels set the gap, that in r²SCAN can be far narrower than a hybrid functional's, and we haven't tested it against measurement.", "With spin–orbit coupling a gap in r²SCAN is usually too narrow, so it needn't be nearer the real one than the gap without."], "caution": "Some of these results are doubtful; see the notes after them.", "structure": {"cell": {"a": 5.497, "c": 10.466}, "sites": [["Na", "4d", 0, 0.5, 0.25], ["U", "2a", 0, 0, 0], ["F", "16m", 0.2215, 0.2215, 0.1182]], "relaxed_in": "r²SCAN", "starting_structure": "a calculated one from the Materials Project"}, "values": {"net_doping_per_cm3": [1e+18, 1e+19, 1e+20, 1e+21], "seebeck_coefficient_microvolt_per_K": {"300 K": [699, 501, 306, 135], "600 K": [793, 595, 397, 206], "900 K": [844, 645, 447, 252]}, "seebeck_coefficient_with_scattering_by_density_of_states_microvolt_per_K": {"300 K": [624, 427, 232, 62], "600 K": [726, 527, 330, 141], "900 K": [785, 587, 389, 195]}, "seebeck_coefficient_by_axis_microvolt_per_K": {"a": {"300 K": [715, 517, 323, 159], "600 K": [820, 621, 424, 232], "900 K": [868, 670, 472, 276]}, "c": {"300 K": [686, 488, 292, 112], "600 K": [761, 562, 364, 168], "900 K": [803, 604, 406, 208]}}, "conductivity_over_relaxation_time_1e18_per_ohm_m_s": {"300 K": [0.0051, 0.051, 0.5, 4.1], "600 K": [0.0031, 0.031, 0.31, 2.7], "900 K": [0.0021, 0.021, 0.21, 1.9]}, "conductivity_over_relaxation_time_by_axis_1e18_per_ohm_m_s": {"a": {"300 K": [0.0035, 0.035, 0.35, 3.1], "600 K": [0.0026, 0.026, 0.25, 2.4], "900 K": [0.0019, 0.019, 0.19, 1.8]}, "c": {"300 K": [0.0083, 0.082, 0.8, 6.2], "600 K": [0.0042, 0.042, 0.41, 3.4], "900 K": [0.0023, 0.023, 0.23, 2.1]}}, "fermi_level_below_the_valence_band_top_eV": {"300 K": [-0.15, -0.09, -0.03, 0.05], "600 K": [-0.37, -0.25, -0.13, 0.0], "900 K": [-0.61, -0.43, -0.25, -0.07]}, "conductivity_mass_in_electron_masses": {"300 K": [5.5, 5.5, 5.7, 6.9], "600 K": [9.1, 9.1, 9.2, 10], "900 K": [14, 14, 14, 15]}, "seebeck_mass_in_electron_masses": {"300 K": [4.9, 4.9, 5.0, 5.3], "600 K": [5.1, 5.1, 5.1, 5.0], "900 K": [5.0, 5.0, 5.0, 5.0]}, "highest_power_factor_over_relaxation_time_1e10_W_per_m_K2_s": {"300 K": 7.6, "600 K": 12, "900 K": 12}, "doping_at_that_power_factor_per_cm3": {"300 K": 7e+20, "600 K": 1e+21, "900 K": 1e+21}, "seebeck_coefficient_at_that_power_factor_microvolt_per_K": {"300 K": 155, "600 K": 206, "900 K": 252}, "gap_of_these_bands_eV": 3.02}, "ground_state": {"method": "r²SCAN", "program": "dft", "energy_above_hull_meV_per_atom": 0, "magnetic_order": "none"}, "notes_on_the_results": {"notes": ["The holes are so heavy that they may hop rather than move in bands, which the calculation assumes.", "The bands have a gap of 3.02 eV, against a gap of 3.21 eV without spin–orbit coupling. r²SCAN puts empty f bands too low and filled ones too high, so these results would be unreliable if the narrow f bands of U lay near a band edge, which this calculation doesn't tell.", "Within 0.3 eV of their top, the valence bands have maxima at Γ (one valley), at the zone-boundary point k = (0, 0, 1) (one valley, 0.13 eV lower), at a point near k = (0, 0, 0.5) (2 valleys, 0.18 eV lower), at the zone-boundary point k = (0.5, 0.5, 0.5) (one valley, 0.28 eV lower) and further off at other points. Here k is in the reciprocal axes of the conventional cell. Valleys with a barrier of under 15 meV between them count as one.", "The highest power factor is sought among the dopings of 10¹⁷ to 10²¹ per cm³ that give the coefficient the carriers' own sign, and leave the Fermi level within 0.5 eV of the gap. At 600 and 900 K it is still rising at one of those limits."]}, "run_times": {"this_property": ["r²SCAN+SOC single point with band energies, 2 runs (11 atoms, 75 k-points): 7 s (bands at 30 k-points) and 12 s (bands at 43 k-points) on 16 vCPUs (AMD EPYC).", "BoltzTraP2, band interpolation and Boltzmann transport (11 atoms, 18 bands, 33 irreducible k-points): 7 s on 4 vCPUs (Intel Xeon).", "BoltzTraP2, band interpolation and search for valleys (11 atoms, 18 bands, 33 irreducible k-points): 2 s on 4 vCPUs (Intel Xeon).", "Together these used 5.7 vCPU-minutes."]}}